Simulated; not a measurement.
{"formula": "SrMnPdGe2", "space_group": "I-4m2", "property": "relaxed structure and formation energy", "method": {"name": "r²SCAN", "program": "dft", "known_error": "On magnetic metals in our tests, it missed measured formation enthalpies by 0.08 eV per atom and volumes by 2% on average. Its competing phases and elements may have used any of our builds. Put on one zero, their energies agreed within 0.13 meV per atom in nine of ten, but about one magnetic run in fifty ended in another state."}, "notes": ["A learned potential took the relaxation's first steps, and DFT finished it. No distortion of lower symmetry was looked for, except any that an order of spins or orbitals brings, so the crystal may be unstable against one.", "The hull is built from a list of measured and predicted phases of these elements, in the same method. Most of those were relaxed by a learned potential and then loosely by DFT, which in a few left the potential's cell as it was.", "In our tests the cohesive energies of 22 transition metals missed by 0.4 eV per atom on average, and a compound carries its elements' errors in proportion.", "The states at the Fermi level are averaged over about 0.1 eV.", "Our list of phases has no other structure of this formula, so none was compared.", "A non-collinear magnetic order, of which none was calculated, may be lower.", "r²SCAN can give a metal moments that are too large, or that the real one lacks, and can choose the wrong order."], "caution": "Some of these results are doubtful; see the notes after them.", "values": {"formation_energy_eV_per_atom": -0.624, "energy_above_hull_meV_per_atom": 1, "cohesive_energy_eV_per_atom": 4.0, "band_gap_eV": 0.0, "states_at_fermi_level_per_eV_per_atom": 0.33, "unenhanced_sommerfeld_coefficient_mJ_per_K2_per_mol_of_atoms": 0.79, "density_g_per_cm3": 6.61, "volume_Å3_per_atom": 19.81, "magnetic_order": "antiferromagnetic", "kind_of_order_is_decided_in_this_method": true, "net_moment_μB_per_formula_unit": 0.0, "dimensions_of_bonding": 3, "is_polar": false, "nearest_neighbours_Å": {"Mn–Ge": 2.56, "Pd–Ge": 2.56, "Sr–Ge": 3.28}, "neighbours": {"Sr": "8 Ge at 3.28 Å, 4 Mn at 3.46 Å and 4 Pd at 3.46 Å", "Mn": "4 Ge at 2.56 Å, 4 Pd at 3.02 Å and 4 Sr at 3.46 Å", "Pd": "4 Ge at 2.56 Å, 4 Mn at 3.02 Å and 4 Sr at 3.46 Å", "Ge": "2 Mn at 2.56 Å, 2 Pd at 2.56 Å, 1 Ge at 2.60 Å and 4 Sr at 3.28 Å"}, "lowest_mixture_of_other_formulas": [{"formula": "SrMn2Ge2", "space_group": "I4/mmm", "share_of_atoms": 0.5, "formation_energy_eV_per_atom": -0.521, "structure_is_from": "the Materials Project"}, {"formula": "SrPd2Ge2", "space_group": "I4/mmm", "share_of_atoms": 0.5, "formation_energy_eV_per_atom": -0.731, "structure_is_from": "the Materials Project"}], "energy_above_that_mixture_meV_per_atom": 1}, "structure": {"cell": {"a": 4.267, "c": 10.881}, "sites": [["Sr", "2a", 0, 0, 0], ["Mn", "2c", 0, 0.5, 0.25], ["Pd", "2d", 0, 0.5, 0.75], ["Ge", "4e", 0, 0, 0.3806]], "relaxed_in": "r²SCAN", "before_relaxation": {"source": "a calculated one from the Alexandria database", "space_group": "I-4m2", "cell": {"a": 4.34, "c": 10.648}, "sites": [["Sr", "2a", 0, 0, 0], ["Mn", "2c", 0, 0.5, 0.25], ["Pd", "2d", 0, 0.5, 0.75], ["Ge", "4e", 0, 0, 0.373]]}}, "notes_on_the_results": {"notes": ["The formation energy is relative to fcc Sr (ferromagnetic in r²SCAN, unlike the real metal; the moments lower that metal by about 8 meV per Sr atom), antiferromagnetic δ-Mn (lower in r²SCAN than its usual form), fcc Pd (ferromagnetic in r²SCAN, unlike the real metal; the moments lower that metal by about 10 meV per Pd atom) and diamond Ge.", "In its magnetic order, a distortion strains the crystal by up to 0.3%, which is averaged out in the structure that is given."]}, "run_times": {"relaxation_and_ground_state": ["The learned potential PET-OMat, first guess at the structure, which DFT may not use (5 atoms): 11 s on 4 vCPUs (AMD EPYC).", "r²SCAN single point, 8 runs (spin-polarised): from 8 s (5 atoms, 128 k-points) to 28 s (10 atoms, 200 k-points, light settings) on 4 vCPUs, summing to 2.4 min.", "r²SCAN single point, 4 runs (spin-polarised): from 14 s (10 atoms, 256 k-points, light settings) to 29 s (20 atoms, 128 k-points, light settings) on 16 vCPUs (AMD EPYC), summing to 84 s.", "r²SCAN relaxation (5 atoms, 400 k-points, spin-polarised, 5 steps): 19 s on 4 vCPUs (AMD EPYC).", "r²SCAN relaxation, 3 runs (spin-polarised): from 11 s (5 atoms, 1,024 k-points, 4 steps) to 32 s (10 atoms, 240 k-points, 5 steps) on 16 vCPUs (AMD EPYC), summing to 56 s.", "r²SCAN single point with band energies (10 atoms, 512 k-points, bands at 314 k-points, spin-polarised): 54 s on 16 vCPUs (AMD EPYC).", "Together these used 63 vCPU-minutes."]}}